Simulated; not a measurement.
{"material": "amorphous Mo₅₄Al₁₇Ni₁₇Zr₁₂", "family": "amorphous metals", "design": {"base": "Mo", "second": "Zr", "second_percent": 12, "third": "Ni", "third_percent": 17, "fourth": "Al", "fourth_percent": 17}, "nominal_atomic_percent": {"Al": 17.0, "Mo": 54.0, "Ni": 17.0, "Zr": 12.0}, "method": "One cell of this glass, which learned potentials quenched from the melt and DFT then relaxed. One cell's values scatter about the glass's. So fast a quench leaves more disorder than a real glass has, and the composition may really crystallise or unmix. VASP then calculated the cells in r²SCAN at one k-point, without spin. A cell counts as relaxed if no force is over 0.15 eV/Å. For the moduli, our DFT code relaxed the atoms of this cell further, to a tolerance of 0.01 eV/Å, in r²SCAN at one k-point, at VASP's volume and with spin treated as in VASP. No atom moved by more than 0.03 Å. Our DFT code then relaxed the atoms again under each of six strains, at ±1%. A cell gives no moduli if an atom then moves by over 0.15 Å. One k-point is coarse for a metal, so a finer mesh could move the moduli either way. The moduli are Voigt's averages, an upper bound. Neighbours are counted within the mean of their solid-angle shells, and their means are over the atoms. The mean bond length averages each kind of bond's median. The formation energy is from the elements' crystals and molecules, whose runs had their own cutoff and k-meshes, with no correction.", "check_against_measurements": {"summary": "Against measurements on amorphous metals, this method's mean error, and its root-mean-square error in a change, were: density 3% high and 9% (31 cases); Young's modulus 9% low and 17% (58 cases, and 2 with no value). Over amorphous materials of all sorts, they were 1% high and 2% for 50 bond lengths, and 1% high and 13% for 53 coordination numbers. No formation energy or thermal conductivity was compared. Magnetisations were compared almost only for alloys rich in Fe, Co and Ni. The spins start parallel, so a dilute alloy can keep a moment here and really be no ferromagnet, as Co₄₅Y₅₅ did, with 0.12 T. Moduli for which DFT relaxed the atoms under strain, as here, weren't compared with measurements. In those that were, a learned potential proposed how the atoms shift, which relaxes them less fully, and so gives stiffer values. So this record's method is probably further below measured moduli, on average, than that comparison shows.", "properties": {"density": {"bar": "missed, with an error in a change of 9%, against a bar of 5.5% and 80% for predicting no change", "least_change_taken_as_resolved": "10%"}, "Young's modulus": {"bar": "unchecked", "least_change_taken_as_resolved": "22%"}}}, "atoms_in_the_cell": {"Al": 18, "Mo": 55, "Ni": 17, "Zr": 12}, "density_g_per_cm3": 8.157, "youngs_modulus_gpa": 126.893, "mean_coordination": 12.569, "mean_bond_length_angstrom": 2.821, "formation_energy_ev_per_atom": 0.002, "bulk_modulus_gpa": 185.024, "shear_modulus_gpa": 45.787, "failures": [], "structure_from_the_learned_potential": {"cubic_cell_side_angstrom": 11.702, "positions_angstrom": {"Al": [[7.899, 0.375, 8.054], [11.279, 7.993, 1.492], [4.473, 4.64, 6.973], [4.643, 10.876, 3.709], [6.244, 11.614, 5.94], [7.597, 7.07, 3.878], [10.98, 6.189, 11.072], [6.471, 2.595, 3.252], [11.137, 0.172, 4.071], [9.186, 3.883, 0.5], [4.528, 5.664, 0.013], [0.351, 4.645, 9.202], [0.284, 10.596, 1.807], [11.628, 11.334, 8.77], [3.258, 7.205, 7.602], [2.833, 4.37, 4.805], [3.924, 1.255, 11.097], [6.997, 4.583, 8.27]], "Mo": [[2.338, 9.687, 8.144], [9.237, 10.667, 5.704], [5.145, 8.81, 8.834], [10.398, 2.397, 9.675], [9.709, 9.982, 0.277], [7.071, 5.179, 10.913], [5.316, 3.164, 0.829], [5.221, 6.237, 9.16], [9.258, 11.696, 2.359], [1.081, 1.503, 2.018], [2.846, 10.384, 10.607], [9.278, 4.811, 9.564], [4.834, 3.49, 9.712], [5.622, 0.644, 1.488], [4.727, 2.174, 5.089], [10.108, 1.285, 0.384], [10.377, 6.822, 3.898], [9.243, 8.117, 5.972], [1.53, 4.036, 2.465], [9.45, 9.284, 3.242], [7.186, 9.543, 7.298], [10.593, 3.894, 7.102], [0.061, 9.205, 4.468], [10.433, 6.902, 8.392], [9.022, 5.618, 6.455], [4.709, 9.365, 6.332], [4.021, 8.212, 1.075], [0.136, 3.516, 0.023], [2.059, 11.421, 3.944], [9.456, 9.693, 8.546], [3.152, 2.311, 7.141], [0.597, 2.179, 7.86], [7.716, 7.298, 8.62], [3.654, 2.433, 2.747], [5.418, 4.905, 3.982], [10.696, 2.624, 2.788], [3.293, 7.85, 10.403], [3.485, 11.651, 6.229], [2.946, 5.151, 9.465], [3.049, 11.247, 1.405], [6.936, 4.011, 5.662], [7.436, 10.106, 10.076], [2.341, 8.967, 5.533], [2.743, 3.583, 0.231], [1.605, 2.015, 4.715], [6.249, 7.723, 11.168], [11.575, 9.057, 7.241], [5.873, 2.232, 7.443], [5.258, 10.376, 11.363], [11.613, 4.366, 4.599], [7.176, 11.564, 3.48], [9.007, 7.99, 10.633], [0.755, 11.509, 6.323], [11.139, 5.302, 1.899], [1.816, 6.121, 0.171]], "Ni": [[9.544, 0.03, 10.016], [10.097, 0.917, 7.486], [2.288, 0.416, 8.645], [8.444, 2.791, 7.824], [2.557, 9.272, 2.968], [1.679, 8.903, 0.743], [8.007, 2.098, 1.619], [3.562, 6.521, 5.393], [7.04, 4.556, 1.747], [11.035, 1.996, 5.566], [1.216, 6.98, 8.948], [6.983, 9.304, 4.724], [2.245, 2.706, 9.621], [1.829, 4.474, 7.24], [3.732, 5.368, 2.223], [7.721, 0.015, 0.273], [6.021, 6.638, 1.831]], "Zr": [[8.773, 4.377, 3.527], [8.535, 1.682, 5.23], [5.006, 11.578, 8.649], [0.987, 0.748, 11.06], [7.325, 2.176, 10.396], [4.798, 7.914, 3.706], [6.221, 6.841, 6.364], [1.759, 6.839, 3.188], [8.712, 6.706, 1.299], [7.039, 9.407, 1.682], [0.207, 8.901, 10.322], [0.594, 6.54, 6.212]]}}, "structure_relaxed_by_dft": {"cubic_cell_side_angstrom": 11.694, "positions_angstrom": {"Al": [[7.922, 0.345, 8.005], [11.236, 7.964, 1.434], [4.375, 4.669, 6.898], [4.676, 10.928, 3.732], [6.222, 11.655, 5.901], [7.578, 7.055, 3.858], [11.019, 6.173, 11.004], [6.387, 2.511, 3.346], [11.182, 0.202, 4.1], [9.115, 3.836, 0.562], [4.545, 5.634, 0.012], [0.358, 4.611, 9.079], [0.329, 10.51, 1.974], [11.609, 11.359, 8.748], [3.237, 7.182, 7.604], [2.776, 4.565, 4.681], [3.811, 1.26, 11.068], [7.032, 4.557, 8.287]], "Mo": [[2.348, 9.663, 8.167], [9.27, 10.638, 5.72], [5.193, 8.772, 8.822], [10.605, 2.361, 9.643], [9.761, 10.024, 0.262], [7.094, 5.197, 10.895], [5.426, 3.15, 0.806], [5.208, 6.203, 9.127], [9.333, 0.015, 2.328], [1.133, 1.478, 1.985], [2.93, 10.355, 10.586], [9.342, 4.716, 9.611], [4.781, 3.501, 9.747], [5.602, 0.652, 1.462], [4.373, 2.281, 5.131], [10.124, 1.327, 0.354], [10.349, 6.789, 3.883], [9.215, 8.136, 5.964], [1.507, 4.065, 2.417], [9.465, 9.288, 3.248], [7.213, 9.526, 7.269], [10.537, 3.869, 7.038], [0.044, 9.2, 4.45], [10.356, 6.826, 8.35], [8.975, 5.615, 6.352], [4.703, 9.374, 6.353], [3.901, 8.118, 1.062], [0.126, 3.555, 11.688], [2.123, 11.557, 4.004], [9.485, 9.648, 8.599], [3.328, 2.33, 7.653], [0.715, 2.173, 7.564], [7.762, 7.272, 8.648], [3.639, 2.402, 2.516], [5.365, 4.873, 4.008], [10.742, 2.608, 2.776], [3.275, 7.799, 10.381], [3.497, 0.003, 6.273], [2.915, 5.09, 9.416], [3.103, 11.109, 1.398], [6.867, 3.905, 5.721], [7.469, 10.093, 10.061], [2.317, 9.016, 5.53], [2.752, 3.646, 0.205], [1.682, 2.182, 4.854], [6.204, 7.72, 11.146], [11.565, 9.096, 7.247], [5.902, 2.205, 7.425], [5.316, 10.376, 11.38], [11.654, 4.429, 4.573], [7.22, 11.525, 3.435], [9.009, 7.995, 10.698], [0.773, 11.444, 6.327], [11.098, 5.283, 1.905], [1.828, 6.16, 0.171]], "Ni": [[9.522, 0.088, 9.981], [10.133, 0.948, 7.436], [2.248, 0.379, 8.725], [8.482, 2.744, 7.895], [2.526, 9.328, 3.003], [1.619, 8.96, 0.706], [8.003, 2.082, 1.714], [3.53, 6.648, 5.381], [6.949, 4.606, 1.896], [10.995, 2.06, 5.466], [1.178, 6.962, 8.936], [6.939, 9.309, 4.708], [1.888, 2.62, 9.784], [1.831, 4.468, 7.07], [3.714, 5.432, 2.231], [7.766, 0.055, 0.253], [6.001, 6.684, 1.813]], "Zr": [[8.761, 4.298, 3.584], [8.555, 1.62, 5.21], [5.065, 11.552, 8.649], [0.891, 0.463, 11.18], [7.369, 2.145, 10.346], [4.778, 7.946, 3.682], [6.215, 6.807, 6.366], [1.72, 6.919, 3.138], [8.708, 6.629, 1.313], [7.119, 9.392, 1.621], [0.191, 8.865, 10.282], [0.606, 6.59, 6.178]]}}, "run_times": ["tight r²SCAN relaxation in our DFT code, 5 runs (98 to 102 atoms): 31 to 80 s each on 16 vCPUs (AMD EPYC).", "r²SCAN relaxations in our DFT code at a strain of each sign, 24 runs (98 to 102 atoms): 62 to 166 s each on 16 vCPUs (AMD EPYC, Intel Xeon)."]}